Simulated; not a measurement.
{"formula": "NaBa2Nb5O15", "space_group": "P4bm", "property": "effective masses", "method": {"name": "r²SCAN without spin–orbit coupling or phonons, as the bare bands' conductivity masses, averaged over each edge's carriers at 300 K", "program": "The DFT code and BoltzTraP2 26.3.1", "known_error": "In our tests against HSE06 with spin–orbit coupling, r²SCAN's mean masses were 8% off for the electrons of 12 semiconductors and 13% off for the holes of nine, which were mostly too light."}, "notes": ["A carrier's mass is the harmonic mean over directions.", "The distance to the next band is the least at one k-point, among the states within 0.1 eV of the edge.", "Coordinates of k are in the reciprocal axes of the conventional cell.", "The remaining notes are on the crystal's structure and ground state.", "In a wide-gap oxide of Ti, V, Nb, Ta, Mo or W, the gap in r²SCAN is typically 0 to 15% below the measured edge of absorption, by our tests."], "caution": "Some of these results are doubtful; see the notes after them.", "structure": {"cell": {"a": 12.474, "c": 4.058}, "sites": [["Na", "2a", 0, 0, 0.0049], ["Ba", "4c", 0.1715, 0.6715, 0.0534], ["Nb", "2b", 0.5, 0, 0.5399], ["Nb", "8d", 0.0751, 0.2087, 0.5444], ["O", "2b", 0.5, 0, 0.089], ["O", "4c", 0.2818, 0.7818, 0.5872], ["O", "8d", 0.0063, 0.6566, 0.5958], ["O", "8d", 0.0687, 0.8586, 0.6045], ["O", "8d", 0.0774, 0.2048, 0.0937]], "relaxed_in": "r²SCAN", "starting_structure": "a calculated one from the Materials Project"}, "values": {"electron_mass_mₑ": 1.4, "electron_masses_by_direction_mₑ": {"in the ab plane": 1.0, "along c": 12}, "electron_density_of_states_mass_mₑ": 4.0, "effective_density_of_conduction_states_at_300_K_per_cm3": 2e+20, "conduction_bottom_at": "Γ", "distance_to_the_next_conduction_band_eV": 0.04, "hole_mass_mₑ": 2.6, "hole_masses_by_direction_mₑ": {"in the ab plane": 9.8, "along c": 1.1}, "hole_density_of_states_mass_mₑ": 7.1, "effective_density_of_valence_states_at_300_K_per_cm3": 4.8e+20, "valence_top_at": "near k = (0.25, 0.25, 0.5)", "distance_to_the_next_valence_band_eV": 0.0}, "ground_state": {"method": "r²SCAN", "program": "dft", "energy_above_hull_meV_per_atom": 12, "magnetic_order": "none"}, "notes_on_the_results": {"notes": ["HSE06 puts the valence top at R, so the holes' masses may differ from these."]}, "run_times": {"this_property": ["r²SCAN single point with band energies, 6 runs (46 atoms, 16 k-points): from 20 s (bands at 18 k-points) to 4.4 min (bands at 320 k-points) on 16 vCPUs (AMD EPYC), summing to 13 min.", "BoltzTraP2, band interpolation and Boltzmann transport (46 atoms, 22 bands, 376 irreducible k-points): 8 s on 4 vCPUs (AMD EPYC).", "Together these used 3.4 vCPU-hours."]}}